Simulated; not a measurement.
{"material": "amorphous SiO₂/largely crystalline HfO₂ with an oxide layer of 75% Ba and 25% B", "family": "dipole layers between amorphous silica and largely crystalline hafnia", "design": {"dopant": "B", "codopant": "Ba", "share": 75}, "added_cations_1e14_per_cm2": {"B": 1.81, "Ba": 5.44}, "method": "Learned potentials made this structure. NEP89 quenched the two films, and PET-MAD relaxed them, and then, with every mass set to 25 u, melted the middle of the stack at 5000 K, held it at 3200 K for 4.5 ps, cooled it to 1400 K in 9 ps and then to 100 K, and relaxed it. r²SCAN at 500 eV (PAW, Γ point, dipole correction) then relaxed it for up to 12 steps, towards 0.12 eV/Å. Atoms tagged 0 stayed where the potentials put them, and those tagged 2 moved as one body. The undoped stacks' and crystalline oxides' values were calculated beforehand in the DFT code, with the same PAW files. A threshold shift is the vacuum step of a blank, which is the same stack with a layer of HfO₂, less this stack's.", "check_against_measurements": "This method missed its check: for six elements, differences between mean shifts were 0.32 V off, where 0.25 was allowed and predicting no change gives 0.44. That supports a large change's direction, and not its size. The other quantities are unchecked. No measured shift was compared for B. No measured shift was compared for Ba.", "limits": "There is no silicon channel, gate metal or fixed charge, and the layer was put at the interface by hand. The potentials have no explicit long-range electrostatics. PET-MAD's energies favour large dipoles more than r²SCAN's do, so it probably exaggerates differences between layers. The slab's free faces can set its gap. The melt's height is fixed by an assumed volume for each oxide, which the added thickness mostly repeats.", "note": "This is one small glass. Its step scatters from glass to glass by 0.6 to 1.2 V, depending on the layer, so only the mean of many is a prediction. A state's shares are as the DFT code divides it among the atoms, and another division would give other shares.", "zero_of_the_shifts": "The blank only adds HfO₂ to HfO₂, which should shift nothing, yet its vacuum step lies 0.26 ± 0.05 V from that of the stack with no layer, for an unknown cause. So the zero of these shifts is unsure by about that much, and those from the blank were mostly more negative than the measured ones.", "threshold_shift_of_all_cells_V": {"mean": -1.201, "standard_error": 0.093, "cells": 127, "mean_from_the_stack_with_no_layer": -0.94}, "r2SCAN": {"vacuum_step_hafnia_less_silica_eV": -1.091, "slab_gap_eV": 4.146, "highest_filled_state_shares": {"O": 0.94, "Si": 0.01, "Hf": 0.01, "Ba": 0.02, "B": 0.02}, "lowest_empty_state_shares": {"O": 0.39, "Si": 0.0, "Hf": 0.61, "Ba": 0.0, "B": 0.0}, "threshold_shift_V": -0.011, "largest_force_left_eV_per_angstrom": 0.469, "dopants": {"B": {"effective_coordination_number": 2.94, "oxygen_bond_angstrom": 1.375, "share_of_its_oxygens_on_Si": 0.17, "share_of_its_oxygens_on_Hf": 0.5}, "Ba": {"effective_coordination_number": 5.16, "oxygen_bond_angstrom": 2.668, "share_of_its_oxygens_on_Si": 0.43, "share_of_its_oxygens_on_Hf": 0.48}}, "Si_O_Si_bridges": 45, "oxygens_on_one_Si": 6, "O_O_bonds": 0}, "structure_from_the_learned_potentials": {"cell_angstrom": [10.5, 10.5, 29.0], "elements": "O Si O Si O O Si Si O Si O Si O O O O Si O O O O Si Si O O O Si O O O O O Si O O O O Si O O O O Si O O Si Si Si O O O Si O O Si O O O O O O Si Si O O O O O Si Si Si Si O O O O O Hf O Hf O Hf O O O O Hf O O O Hf O O O Hf Hf O O O O O Hf O O O Hf O O O O O Hf Hf Hf Hf Hf Hf O O Hf O O O O Hf Hf O Hf O O Hf O Hf O O O O Hf Hf Hf O O O O O Ba B Ba O B O Ba Ba O O O Ba O Ba O O", "tags": "11000111100000111010100001100110101010001001010000001100100111111111110012121112111122121221121111122122122212211212212221221212222211112212121111111111111111111", "positions_angstrom": [[0.427, 10.241, 11.669], [6.668, 2.485, 11.036], [5.775, 4.204, 5.333], [0.482, 7.724, 5.976], [7.397, 4.171, 7.343], [2.993, 3.84, 9.792], [5.423, 9.428, 10.674], [1.336, 8.856, 12.051], [0.23, 3.001, 13.649], [7.151, 4.893, 5.896], [1.87, 5.605, 8.212], [2.647, 4.184, 8.222], [4.549, 8.046, 6.234], [10.038, 4.964, 7.208], [6.987, 2.576, 9.437], [6.602, 5.504, 10.384], [6.264, 6.832, 9.586], [0.224, 9.252, 5.432], [7.709, 7.612, 9.419], [6.677, 8.81, 7.347], [5.048, 2.765, 11.162], [1.114, 0.074, 5.885], [10.056, 5.0, 5.577], [2.691, 8.866, 8.138], [0.391, 0.531, 7.253], [0.241, 7.615, 11.897], [3.735, 3.712, 11.254], [0.072, 7.45, 7.552], [1.223, 1.496, 5.104], [10.249, 6.003, 9.744], [0.578, 2.417, 11.097], [8.544, 4.627, 5.072], [2.755, 9.658, 9.551], [0.797, 4.043, 5.096], [2.646, 3.143, 12.333], [3.434, 2.932, 5.388], [6.777, 9.946, 9.817], [5.918, 7.465, 6.865], [4.088, 4.281, 7.487], [10.306, 6.548, 5.094], [2.021, 8.947, 13.461], [8.363, 1.619, 7.438], [0.286, 5.98, 8.233], [0.745, 4.965, 11.943], [2.669, 10.062, 5.938], [7.364, 5.296, 11.786], [9.507, 0.617, 8.06], [7.537, 9.067, 8.693], [5.611, 6.534, 8.158], [2.092, 7.518, 5.924], [8.942, 9.605, 8.165], [4.738, 3.371, 6.29], [7.209, 1.277, 11.886], [9.748, 0.986, 9.609], [7.131, 2.637, 7.828], [1.788, 3.089, 7.35], [8.784, 6.045, 11.921], [5.706, 2.26, 7.061], [6.842, 6.506, 5.928], [6.492, 5.862, 13.035], [4.233, 10.197, 9.902], [1.013, 3.377, 12.34], [4.905, 5.4, 13.378], [5.271, 7.827, 10.355], [7.497, 3.705, 11.85], [2.287, 8.659, 10.734], [5.612, 9.562, 12.227], [1.835, 0.498, 9.615], [0.571, 0.93, 10.533], [10.317, 6.138, 11.356], [1.808, 2.898, 5.712], [3.081, 8.616, 6.572], [1.948, 8.027, 20.143], [1.986, 9.084, 23.924], [0.834, 0.502, 18.102], [5.486, 9.082, 23.92], [3.349, 7.974, 17.997], [0.108, 7.026, 19.813], [8.91, 8.197, 19.918], [3.737, 2.685, 23.486], [2.264, 2.664, 19.564], [3.772, 1.34, 19.819], [6.981, 0.152, 18.227], [7.197, 5.663, 18.126], [3.739, 4.154, 22.095], [7.239, 4.153, 22.104], [5.651, 4.325, 18.452], [1.995, 6.641, 23.868], [1.923, 5.537, 20.275], [0.236, 4.157, 22.107], [7.236, 2.68, 23.49], [3.754, 5.224, 18.438], [5.48, 0.239, 20.33], [8.986, 6.64, 23.875], [3.672, 6.803, 19.753], [0.412, 1.515, 19.704], [3.722, 0.086, 18.247], [5.367, 7.977, 19.709], [1.96, 4.215, 16.629], [1.99, 3.833, 23.916], [7.241, 1.428, 21.904], [5.396, 9.296, 18.065], [3.745, 6.682, 21.909], [0.229, 1.431, 21.909], [8.948, 4.093, 16.268], [5.489, 5.272, 22.392], [0.234, 9.403, 22.11], [7.24, 6.681, 21.913], [5.08, 3.958, 14.117], [3.735, 9.402, 22.103], [8.985, 3.832, 23.924], [8.977, 4.491, 18.12], [1.785, 4.364, 18.539], [3.738, 7.934, 23.496], [1.992, 9.371, 18.653], [0.236, 7.936, 23.503], [8.987, 5.272, 22.399], [1.997, 0.186, 20.318], [5.488, 1.388, 23.856], [7.237, 7.933, 23.5], [3.736, 1.428, 21.904], [9.029, 0.606, 19.974], [7.239, 9.4, 22.105], [5.488, 6.638, 23.869], [8.836, 9.431, 18.054], [0.235, 2.684, 23.494], [5.219, 2.606, 19.37], [5.488, 0.016, 22.387], [0.239, 6.683, 21.918], [8.985, 9.084, 23.928], [1.985, 0.02, 22.392], [5.484, 3.83, 23.916], [7.233, 6.961, 19.764], [8.736, 0.056, 14.345], [10.45, 3.159, 18.674], [0.216, 5.748, 18.227], [1.985, 1.392, 23.86], [8.985, 0.02, 22.393], [7.097, 1.44, 19.709], [1.99, 5.273, 22.394], [5.304, 1.956, 15.305], [8.983, 1.39, 23.867], [7.567, 3.18, 18.847], [5.577, 5.49, 20.246], [7.245, 8.173, 18.05], [2.286, 6.602, 15.715], [8.88, 10.115, 15.606], [8.294, 9.529, 12.168], [5.318, 8.922, 16.193], [5.205, 3.28, 15.355], [4.195, 5.139, 11.924], [0.567, 2.217, 15.971], [7.903, 2.503, 14.308], [4.33, 6.514, 14.336], [5.462, 4.06, 16.476], [8.789, 8.794, 16.033], [4.312, 10.269, 14.247], [8.952, 5.607, 20.208], [6.874, 6.944, 15.705], [0.236, 8.454, 18.184], [9.106, 0.495, 16.65]]}, "structure_after_r2SCAN": {"cell_angstrom": [10.5, 10.5, 29.0], "elements": "O Si O Si O O Si Si O Si O Si O O O O Si O O O O Si Si O O O Si O O O O O Si O O O O Si O O O O Si O O Si Si Si O O O Si O O Si O O O O O O Si Si O O O O O Si Si Si Si O O O O O Hf O Hf O Hf O O O O Hf O O O Hf O O O Hf Hf O O O O O Hf O O O Hf O O O O O Hf Hf Hf Hf Hf Hf O O Hf O O O O Hf Hf O Hf O O Hf O Hf O O O O Hf Hf Hf O O O O O Ba B Ba O B O Ba Ba O O O Ba O Ba O O", "tags": "11000111100000111010100001100110101010001001010000001100100111111111110012121112111122121221121111122122122212211212212221221212222211112212121111111111111111111", "positions_angstrom": [[0.411, 10.249, 11.647], [6.622, 2.466, 11.013], [5.775, 4.204, 5.333], [0.482, 7.724, 5.976], [7.397, 4.171, 7.343], [2.955, 3.8, 9.768], [5.453, 9.364, 10.736], [1.259, 8.828, 12.006], [0.269, 3.008, 13.619], [7.151, 4.893, 5.896], [1.87, 5.605, 8.212], [2.647, 4.184, 8.222], [4.549, 8.046, 6.234], [10.038, 4.964, 7.208], [6.994, 2.562, 9.432], [6.661, 5.451, 10.318], [6.303, 6.805, 9.575], [0.224, 9.252, 5.432], [7.73, 7.592, 9.372], [6.677, 8.81, 7.347], [5.007, 2.743, 11.113], [1.114, 0.074, 5.885], [10.056, 5.0, 5.577], [2.691, 8.866, 8.138], [0.391, 0.531, 7.253], [0.148, 7.619, 11.83], [3.716, 3.706, 11.205], [0.072, 7.45, 7.552], [1.223, 1.496, 5.104], [10.22, 5.969, 9.726], [0.606, 2.424, 11.067], [8.544, 4.627, 5.072], [2.764, 9.631, 9.563], [0.797, 4.043, 5.096], [2.66, 3.155, 12.315], [3.434, 2.932, 5.388], [6.788, 9.902, 9.856], [5.918, 7.465, 6.865], [4.088, 4.281, 7.487], [10.306, 6.548, 5.094], [1.885, 8.893, 13.444], [8.363, 1.619, 7.438], [0.286, 5.98, 8.233], [0.788, 4.98, 11.903], [2.669, 10.062, 5.938], [7.355, 5.259, 11.756], [9.507, 0.617, 8.06], [7.537, 9.067, 8.693], [5.611, 6.534, 8.158], [2.092, 7.518, 5.924], [8.942, 9.605, 8.165], [4.738, 3.371, 6.29], [7.087, 1.25, 11.885], [9.762, 0.991, 9.599], [7.131, 2.637, 7.828], [1.788, 3.089, 7.35], [8.792, 5.948, 11.92], [5.706, 2.26, 7.061], [6.842, 6.506, 5.928], [6.448, 5.891, 12.944], [4.246, 10.118, 9.967], [1.027, 3.39, 12.312], [4.846, 5.483, 13.235], [5.326, 7.766, 10.406], [7.423, 3.669, 11.861], [2.246, 8.628, 10.723], [5.612, 9.503, 12.295], [1.866, 0.485, 9.625], [0.588, 0.936, 10.514], [10.299, 6.108, 11.334], [1.808, 2.898, 5.712], [3.081, 8.616, 6.572], [1.091, 8.23, 20.085], [1.099, 9.298, 23.855], [0.023, 0.712, 18.034], [4.599, 9.295, 23.851], [2.523, 8.187, 17.956], [-0.772, 7.239, 19.757], [8.014, 8.402, 19.915], [2.85, 2.898, 23.417], [1.382, 2.874, 19.481], [2.892, 1.54, 19.738], [6.05, 0.353, 18.153], [6.314, 5.863, 18.068], [2.852, 4.368, 22.026], [6.351, 4.366, 22.035], [4.773, 4.527, 18.387], [1.108, 6.854, 23.799], [1.055, 5.744, 20.207], [-0.652, 4.37, 22.038], [6.348, 2.893, 23.421], [2.889, 5.475, 18.35], [4.588, 0.458, 20.273], [8.098, 6.854, 23.806], [2.806, 7.002, 19.71], [-0.45, 1.722, 19.615], [2.873, 0.278, 18.17], [4.51, 8.169, 19.647], [1.168, 4.403, 16.584], [1.102, 4.046, 23.847], [6.353, 1.641, 21.835], [4.514, 9.422, 17.965], [2.857, 6.896, 21.84], [-0.659, 1.644, 21.84], [8.032, 4.441, 16.177], [4.602, 5.485, 22.323], [-0.654, 9.616, 22.041], [6.352, 6.894, 21.844], [4.993, 4.079, 14.06], [2.848, 9.616, 22.034], [8.097, 4.045, 23.855], [8.103, 4.684, 18.059], [0.892, 4.582, 18.46], [2.85, 8.147, 23.427], [1.133, 9.561, 18.594], [-0.651, 8.149, 23.434], [8.099, 5.486, 22.33], [1.123, 0.386, 20.246], [4.6, 1.602, 23.787], [6.349, 8.146, 23.431], [2.848, 1.641, 21.835], [8.146, 0.79, 19.849], [6.351, 9.613, 22.036], [4.6, 6.852, 23.8], [7.938, 9.696, 18.092], [-0.653, 2.898, 23.425], [4.339, 2.812, 19.301], [4.6, 0.23, 22.318], [-0.649, 6.896, 21.849], [8.097, 9.297, 23.859], [1.097, 0.233, 22.324], [4.596, 4.044, 23.847], [6.365, 7.158, 19.71], [8.654, 0.366, 14.43], [9.578, 3.348, 18.568], [-0.683, 5.953, 18.187], [1.097, 1.606, 23.791], [8.097, 0.233, 22.324], [6.187, 1.644, 19.624], [1.102, 5.486, 22.325], [4.764, 2.108, 15.312], [8.095, 1.603, 23.798], [6.671, 3.376, 18.746], [4.686, 5.678, 20.178], [6.417, 8.381, 17.995], [2.308, 6.641, 15.711], [8.337, 10.428, 15.666], [8.3, 9.651, 12.305], [4.479, 8.909, 16.117], [4.655, 3.435, 15.31], [4.18, 5.161, 11.781], [-0.036, 2.308, 15.918], [7.304, 2.609, 14.392], [4.236, 6.627, 14.121], [4.47, 4.265, 16.411], [8.065, 9.116, 16.031], [3.994, 10.361, 14.073], [8.062, 5.803, 20.141], [6.442, 7.08, 15.663], [-0.669, 8.705, 18.215], [8.257, 0.817, 16.716]]}, "run_times": ["melt and quench of 2 cells with the learned potential PET-MAD, 64 runs (161 atoms): 2,412 to 5,776 s each on 4 vCPUs (AMD EPYC, Intel Xeon).", "r²SCAN relaxation, 127 runs (161 atoms): 145 to 1,361 s each on 16 vCPUs (AMD EPYC, Intel Xeon).", "HSE06 single point, 4 runs (161 atoms): 415 to 1,049 s each on 16 vCPUs (AMD EPYC, Intel Xeon)."]}